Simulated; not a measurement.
{"formula": "Sc2ZrCo2", "space_group": "C2/c", "property": "orbital make-up of the electronic states", "method": {"name": "r²SCAN, with Löwdin's projections of the states", "program": "our DFT code", "known_error": "In our tests on 61 crystals, our DFT code and VASP agreed within 0.05 eV on a centre and 1 point on a share nine times in ten, but another choice of orbitals often changes a share by 10 to 60% of itself, and typically moves a centre by 0.1 eV, or by 0.3 for an early metal's d and 0.7 for a metal's p."}, "notes": ["Our DFT code projects the states on free atoms' orbitals, made orthogonal by Löwdin's method, and our own script averages over energy, so counts and shares are approximate.", "A shell's centre is the mean energy of the middle 80% of its filled states, over all its element's atoms, and its marks are the means around their 10% and 90% points. Its count includes its share of the bonds, so a formally empty shell has one too.", "Energies are from the Fermi level, and states are counted down to −12 eV, or −17 for Sc 3d and Zr 4d. A shell may have gaps between its marks, so its centre is a mean and needn't be a level. Weight in a distant band can pull a mark far out, and the centre too.", "Densities of states are of both spins, and are converged to about 5%, except beside narrow peaks and in dips. Those at the Fermi level are averaged over about 0.1 eV, so beside a steep edge they take in its tail.", "The rest of the states lies in shells that aren't named, such as most elements' outer s, or in no orbital, as between the atoms. Most metals' empty p shells aren't projected on, so their neighbours' counts and shares take in part of that weight.", "The d shell of Sc is wide enough to take in part of the neighbours' states, so its weight in the filled states and at the Fermi level can be too high.", "The remaining notes are on the crystal's structure and ground state.", "r²SCAN puts the magnetic metals Cr, Fe and Co too low in energy beside many of their compounds, so one that has been made can seem unstable, most of all where that element is among its competing phases."], "caution": "The crystal's structure or ground state is in some doubt; see the notes after the results.", "structure": {"cell": {"a": 9.501, "b": 5.261, "c": 7.332, "beta": 103.76}, "sites": [["Sc", "8f", 0.1498, 0.1439, 0.1493], ["Zr", "4e", 0, 0.6319, 0.25], ["Co", "8f", 0.1456, 0.3431, 0.4981]], "relaxed_in": "r²SCAN", "starting_structure": "a calculated one from the Alexandria database"}, "values": {"filled_shells": {"Sc 3d": {"electrons_per_atom": 1.8, "centre_eV": -1.77, "lower_mark_eV": -3.3, "upper_mark_eV": -0.3}, "Zr 4d": {"electrons_per_atom": 3.4, "centre_eV": -1.97, "lower_mark_eV": -3.4, "upper_mark_eV": -0.4}, "Co 3d": {"electrons_per_atom": 7.9, "centre_eV": -1.94, "lower_mark_eV": -3.0, "upper_mark_eV": -0.9}}, "states_at_the_fermi_level_per_eV_per_atom": 0.8, "mean_states_per_eV_per_atom_in_ranges_from_the_fermi_level": {"−1.5 to 0 eV": 1.15, "−0.3 to 0 eV": 0.7, "0 to 0.3 eV": 0.95, "0 to 1.5 eV": 1.2}, "shares_at_the_fermi_level_percent": {"Sc 3d": 33, "Co 3d": 29, "Zr 4d": 23, "the rest": 14}, "states_at_the_fermi_level_per_eV_per_atom_of_its_element": {"Sc 3d": 0.66, "Zr 4d": 0.93, "Co 3d": 0.58}}, "ground_state": {"method": "r²SCAN", "program": "our DFT code", "energy_above_hull_meV_per_atom": 151, "magnetic_order": "antiferromagnetic", "kind_of_order_is_decided_in_this_method": false}, "notes_on_the_results": {"notes": ["Within 1.5 eV of the Fermi level the density of states, per eV and atom and averaged over about 0.1 eV, is highest (1.93) at the lower end of that range. Within 1.5 eV of the Fermi level it is lowest (0.69) at −0.15 eV.", "The remaining notes are on the crystal's structure and ground state.", "The magnetic order is undecided, since the lowest states are too close to rank with confidence. DFT often gives a metal weak moments that the real one lacks, so this one's may not be real."]}, "run_times": {"this_property": ["Our DFT code, r²SCAN single point with density of states (10 atoms, 320 k-points, 2,025-point k-mesh for the density of states, spin-polarised): 2.8 min on 16 vCPUs (AMD EPYC)."]}}